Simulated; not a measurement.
{"series": "Knocking F, kicked with any ligands of its own, off a rearranged form of bare monoclinic HfO₂(001), along the normal, after a modification (O replaced by 2 F)", "what_changes": "the coverage, and with it the site", "about": "These values are gathered from the members' own records, and the series may have further members that aren't given here. A pair of members is compared in the methods that have both. The methods disagree on it if two put it in opposite orders, each by more than any stated margin, and it's otherwise too close to tell if one is within that margin. Signs are counted likewise. A percentage is null where the mean size is within the margin. Agreement between methods doesn't show that they're right.", "quantities": [{"quantity": "the least kick that takes it off, in eV", "methods_and_checks": ["Molecular dynamics in r²SCAN in VASP, on few k-points, with each threshold found to within 3%. Where surfaces are compared, each has one site, chosen for its few bonds to the host, and beside a foreign atom if any is. It needn't be the easiest site. A group's atoms all get the same velocity, and the threshold for a recoil of just one of them could be quite different. A sample was searched again in other functionals. Three thresholds in r²SCAN were checked against electron-beam damage. A threshold's largest part is the energy to free an atom, which was checked by 24 elements' cohesive energies, without zero-point or spin–orbit terms. In r²SCAN those are a mean of 0.36 eV (6%) off, and the differences between elements 0.51 eV (25%), of which 94% have the right sign. The three thresholds meet the marks that were set beforehand, and those differences miss theirs, of 20%. Neither check has a surface of this sort, so it's unchecked."], "members": [{"member": "1 in the cell, or 0.9 per nm²: F from atom 96, with 2 bonds to Hf", "note": "Its own record lists doubts.", "r²SCAN": 8.36}, {"member": "6 in the cell, or 5.7 per nm²: F from atom 93, with 1 bond to Hf", "note": "Its own record lists doubts.", "r²SCAN": 7.82}]}, {"quantity": "the frozen removal energy, in eV", "methods_and_checks": ["In VASP, on few k-points. The energy to take the kicked atoms far away with every atom frozen, theirs and the slab's, as single points on the r²SCAN structure. The slab and the free atoms are each neutral, and each the lowest that a few starting spins led to. The other methods start from r²SCAN's electronic states, and only rVV10 has long-range dispersion. Nothing relaxes, so it's more than a desorption energy. It can't be measured."], "members": [{"member": "1 in the cell, or 0.9 per nm²: F from atom 96, with 2 bonds to Hf", "note": "Its own record lists doubts.", "r²SCAN": 7.38, "r²SCAN+rVV10": 7.44, "PBEsol": 7.62, "RPBE": 6.93, "HSE06": 7.16}, {"member": "6 in the cell, or 5.7 per nm²: F from atom 93, with 1 bond to Hf", "note": "Its own record lists doubts.", "r²SCAN": 7.29, "r²SCAN+rVV10": 7.35, "PBEsol": 7.58, "RPBE": 6.98, "HSE06": 7.1}], "agreement": {"margin": 0.1, "all methods": {"on_each_member's_sign": {"agree": 2, "disagree": 0}, "on_each_pair's_order": {"agree": 0, "disagree": 0, "too_close_to_tell": 1}}, "r²SCAN+rVV10 against r²SCAN": {"on_each_member's_sign": {"agree": 2, "disagree": 0}, "on_each_pair's_order": {"agree": 0, "disagree": 0, "too_close_to_tell": 1}, "mean_difference": 0.06, "mean_absolute_difference_as_percent_of_the_mean_size": 0.8, "mean_absolute_difference_in_changes_between_members_as_percent_of_their_mean_size": null}, "PBEsol against r²SCAN": {"on_each_member's_sign": {"agree": 2, "disagree": 0}, "on_each_pair's_order": {"agree": 0, "disagree": 0, "too_close_to_tell": 1}, "mean_difference": 0.265, "mean_absolute_difference_as_percent_of_the_mean_size": 3.6, "mean_absolute_difference_in_changes_between_members_as_percent_of_their_mean_size": null}, "RPBE against r²SCAN": {"on_each_member's_sign": {"agree": 2, "disagree": 0}, "on_each_pair's_order": {"agree": 0, "disagree": 0, "too_close_to_tell": 1}, "mean_difference": -0.38, "mean_absolute_difference_as_percent_of_the_mean_size": 5.2, "mean_absolute_difference_in_changes_between_members_as_percent_of_their_mean_size": null}, "HSE06 against r²SCAN": {"on_each_member's_sign": {"agree": 2, "disagree": 0}, "on_each_pair's_order": {"agree": 0, "disagree": 0, "too_close_to_tell": 1}, "mean_difference": -0.205, "mean_absolute_difference_as_percent_of_the_mean_size": 2.8, "mean_absolute_difference_in_changes_between_members_as_percent_of_their_mean_size": null}}}]}